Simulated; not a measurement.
{"formula": "Ag3Sc3TiSe8", "space_group": "R-3m", "property": "refractive index and optical absorption", "method": {"name": "r²SCAN by independent particles, moved to HSE06's gap, without excitons, local fields, phonons or spin–orbit coupling", "program": "dft", "known_error": "In our tests on 54 crystals with direct gaps over 1.2 eV, it missed the refractive index measured below the gap by 3% on average, while Abbe numbers were about a quarter too high, and absorption near the edge was often only half the measured."}, "notes": ["The onsets share the error of HSE06's gap. In our tests on nine compounds of Cu with an early transition metal, HSE06 was usually too wide, by 0.3 eV on average, and in two such oxides of Ag it was within 0.25.", "Coordinates of k are in the reciprocal axes of the conventional cell.", "The remaining notes are on the crystal's structure and ground state.", "r²SCAN puts Cu's and Ag's filled d levels too high, so such a compound's gap is typically 0.6 to 1.1 eV too narrow, and can close."], "caution": "Some of these results are doubtful; see the notes after them.", "structure": {"cell": {"a": 7.702, "c": 20.103}, "sites": [["Ag", "9d", 0.5, 0, 0.5], ["Sc", "9e", 0.5, 0, 0], ["Ti", "3a", 0, 0, 0], ["Se", "6c", 0, 0, 0.2562], ["Se", "18h", 0.1603, 0.8397, 0.074]], "relaxed_in": "r²SCAN", "starting_structure": "a calculated one from the Alexandria database"}, "values": {"refractive_index_at_long_wavelengths": 3.07, "electronic_permittivity": 9.4, "refractive_index_at_589_nm": 3.74, "refractive_index_at_589_nm_by_polarisation": {"across c": 3.82, "along c": 3.58}, "birefringence_at_long_wavelengths": 0.219, "birefringence_at_589_nm": 0.234, "abbe_number": null, "onset_of_direct_absorption_at_1_per_μm_eV": 1.33, "onset_above_band_gap_eV": 0.18, "onset_of_direct_absorption_at_10_per_μm_eV": 1.76, "direct_absorption_at_589_nm_per_μm": 15, "efficiency_of_an_ideal_solar_cell_0.5_μm_thick_by_direct_absorption_percent": 27.9}, "ground_state": {"method": "r²SCAN", "program": "dft", "energy_above_hull_meV_per_atom": 48, "magnetic_order": "none"}, "notes_on_the_results": {"notes": ["Every transition is moved up by 0.63 eV, which makes the least direct gap 1.24 eV, as in HSE06. The band gap in HSE06 is 1.16 eV, and without phonons nothing is absorbed between the two.", "The transition across r²SCAN's least direct gap, at the zone-boundary point k = (0, 0, 1.5), is weak: its Kane energy 2|p|²/m is 0.09 eV, as a mean over polarisations (0.13 across c and 0.00 along c). That is summed over the 2 transitions within about 0.03 eV of the lowest. The first transition at that point whose mean Kane energy is 1 eV or more lies 0.96 eV higher.", "Some polarisation reaches 1 per μm at 1.32 eV, and at 1.68 eV all of them do, a spread of 0.36 eV. By axis, it is first reached at 1.32 eV across c and 1.68 eV along c.", "Up to 8 eV, the mean ε₂, smoothed by 0.1 eV, has peaks of 7.0 at 2.3 eV and 12 at 4.9 eV.", "Light of 589 nm lies above the direct gap, so the index there is the real part of a complex one, which we haven't tested and which can change fast with the wavelength. The mean index doesn't rise from 656 nm to 486, where it is 3.45 and 3.10, so it has no Abbe number.", "Sunlight (AM1.5G) offers 42.1 mA/cm² above the band gap of 1.16 eV, of which a film 500 nm thick on a mirror, with no reflection at its front, absorbs 35.2 by direct transitions. With only the radiative loss of a perfect absorber with that gap, a film's efficiency would be 27.9%. That is as uncertain as the absorption near the edge.", "The shift exceeds the gap that it corrects, so the strength of the absorption near the edge is uncertain.", "Spin–orbit coupling, which is left out, narrows the least direct gap by 0.15 eV, and may move the onsets by as much."]}, "run_times": {"this_property": ["HSE06 single point with band energies (15 atoms, 4×4×4 k-mesh, bands at 3 k-points): 71 s on 16 vCPUs (AMD EPYC).", "r²SCAN single point with independent-particle optics (15 atoms, 100 k-points, 200 bands, k·p interpolation between the k-points): 1.9 min on 4 vCPUs (AMD EPYC).", "r²SCAN single point with independent-particle optics (15 atoms, 100 k-points, 1 k-point for the optics, 43 empty bands): 34 s on 4 vCPUs (AMD EPYC).", "Together these used 29 vCPU-minutes."]}}